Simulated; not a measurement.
{"formula": "Li2AgCaF8", "space_group": "C2/m", "property": "magnetic ground state among collinear orders", "method": {"name": "r²SCAN", "program": "dft", "known_error": "On insulators without a U in our tests, it told rightly whether a magnet has a net moment or is an antiferromagnet in 124 of 135, missed measured ordered moments by 0.4 μB on average, and gave an order to 9 of 22 that really have none. Its competing phases and elements may have used any of our builds. Put on one zero, their energies agreed within 0.13 meV per atom in nine of ten, but about one magnetic run in fifty ended in another state."}, "notes": ["The moments are spins alone, and a site's is that within a sphere whose radius is about 0.4 of its atom's shortest bond.", "A label such as F3 counts that element's sites, in the structure's order."], "caution": "Some of these results are doubtful; see the notes after them.", "structure": {"cell": {"a": 6.889, "b": 6.396, "c": 6.853, "beta": 91.42}, "sites": [["Li", "4i", 0.492, 0, 0.2955], ["Ag", "2a", 0, 0, 0], ["Ca", "2c", 0, 0, 0.5], ["F", "4i", 0.2746, 0, 0.0068], ["F", "4i", 0.3163, 0, 0.5016], ["F", "8j", 0.001, 0.2075, 0.2246]], "relaxed_in": "r²SCAN", "starting_structure": "a calculated one from the Alexandria database"}, "values": {"magnetic_order": "antiferromagnetic", "kind_of_order_is_decided_in_this_method": false, "net_moment_μB_per_formula_unit": 0.0, "site_moments_μB": {"Ag": [0.42, -0.42], "F3": [0.14, -0.14]}, "list_of_orders": [{"order": "the ground state's order (spins opposed in all of the Ag–Ag pairs at 4.70 Å, all at 6.85 Å and none at 6.89 Å)", "energy_meV_per_magnetic_atom": -0.7}, {"order": "spins opposed in half of the Ag–Ag pairs at 4.70 Å, none at 6.85 Å and all at 6.89 Å", "energy_meV_per_magnetic_atom": -0.4}, {"order": "spins opposed in none of the Ag–Ag pairs at 4.70 Å, all at 6.85 Å and none at 6.89 Å", "energy_meV_per_magnetic_atom": -0.4}, {"order": "spins opposed in all of the Ag–Ag pairs at 4.70 Å, none at 6.85 Å and none at 6.89 Å", "energy_meV_per_magnetic_atom": -0.3}, {"order": "parallel spins", "energy_meV_per_magnetic_atom": 0}]}, "ground_state": {"method": "r²SCAN", "program": "dft", "energy_above_hull_meV_per_atom": 68}, "notes_on_the_results": {"notes": ["By their coarse meshes of k-points, the list's energies can be several meV off.", "The lowest orders that were compared lie within 1 meV per magnetic atom of each other, so in this method the crystal would order only below about 10 K, if at all, unless other pairs of spins couple more strongly.", "The crystal's relaxation began in space group P-1 with 12 atoms in the primitive cell, and ended within 0.03 Å of the higher symmetry of space group C2/m.", "The magnetic order is undecided, since the lowest states are too close to rank with confidence. One of them has a net moment of 1.0 μB per formula unit, and the values are for another. Spins are opposed in all of the Ag–Ag pairs at 4.70 Å and in none at 6.40 Å.", "This is the lowest state found from seven collinear starts. The list's distances and energies, per Ag, are from rougher runs with fewer k-points, on the structure relaxed from parallel spins. With the two compared states relaxed and with the full k-points, this state lies 0.7 meV per Ag below parallel spins. The gap depends on the order: in r²SCAN and on the same k-points, another state, with a net moment of 1.0 μB per formula unit, has a gap that is 0.18 eV narrower. The list leaves out further states, from −0.3 up.", "Without a U, the gap in r²SCAN of a compound with moments on an open d shell can be several times too narrow."]}}